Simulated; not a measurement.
{"formula": "W5Rh6Pt", "space_group": "Immm", "property": "plasma frequency and Fermi velocity", "method": {"name": "r²SCAN", "program": "The DFT code and BoltzTraP2 26.3.1", "known_error": "In our tests on 28 metals, its plasma frequencies missed the measured ones by 13% in the median and were mostly too high, most of all in the magnets Fe and FeSn, at 1.7 and 2.6 times the measured."}, "notes": ["BoltzTraP2 interpolated the bands from 3789 irreducible k-points. The sums over the Fermi surface are at 300 K, without spin–orbit coupling. The plasma frequency is Drude's, unscreened. All electrons are taken to have one mean free path λ, which isn't calculated. Correlations that make electrons heavier are left out."], "values": {"plasma_frequency_eV": 3.8, "rms_fermi_velocity_1e5_m_per_s": 3.9, "resistivity_times_mean_free_path_1e-16_ohm_m2": 14.8, "lowest_plasma_frequency_eV": 2.82, "highest_plasma_frequency_eV": 4.58, "resistivity_times_mean_free_path_along_best_axis_1e-16_ohm_m2": 10.5, "resistivity_times_mean_free_path_along_worst_axis_1e-16_ohm_m2": 23.0}, "structure": {"cell": {"a": 3.871, "b": 7.785, "c": 11.623}, "sites": [["W", "2a", 0, 0, 0], ["W", "4i", 0, 0, 0.3304], ["W", "4j", 0.5, 0, 0.1655], ["Rh", "4h", 0, 0.2552, 0.5], ["Rh", "8l", 0, 0.2499, 0.1679], ["Pt", "2d", 0.5, 0, 0.5]], "relaxed_in": "r²SCAN", "starting_structure": "a calculated one from the Alexandria database"}, "ground_state": {"method": "r²SCAN", "program": "dft", "energy_above_hull_meV_per_atom": 66, "magnetic_order": "none"}, "notes_on_the_results": {"notes": ["The plasma frequency is 4.58 eV along a, 3.80 along c and 2.82 along b, with a root mean square of 3.80. On their own k-mesh, these sums have 0.53 states per eV and atom at the Fermi level.", "The resistivity times λ is 10.5 × 10⁻¹⁶ Ω m² along a, 15.6 along c and 23.0 along b, with a harmonic mean of 14.8."]}, "run_times": {"this_property": ["r²SCAN single point with band energies, 13 runs (12 atoms, 288 k-points): from 9 s (bands at 76 k-points) to 56 s (bands at 947 k-points) on 16 vCPUs, summing to 7.3 min.", "BoltzTraP2, band interpolation and Boltzmann transport, 4 runs (12 atoms, 9 bands): from 5 s (76 irreducible k-points) to 13 s (1,319 irreducible k-points) on 4 vCPUs (AMD EPYC), summing to 29 s.", "BoltzTraP2, band interpolation and Boltzmann transport (12 atoms, 9 bands, 3,789 irreducible k-points): 47 s on 32 vCPUs (Intel Xeon).", "Together these used 2.4 vCPU-hours."]}}